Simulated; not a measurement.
{"formula": "C10H12N2O8S2", "space_group": "P-1", "property": "relaxed structure and formation energy", "method": {"name": "r²SCAN+rVV10", "program": "dft", "known_error": "On molecular and organic crystals with hydrogen in our tests, none with a Hubbard U, it put 14 formation energies 0.1 eV per atom below their measured enthalpies, and made volumes 5% too small, on average. Its competing phases and elements may have used any of our builds. Put on one zero, their energies agreed within 0.13 meV per atom in nine of ten, but about one magnetic run in fifty ended in another state."}, "notes": ["The hull is built from a list of measured and predicted phases of these elements, in the same method. Most of those were relaxed by a learned potential and then loosely by DFT, which in a few left the potential's cell as it was.", "The formation energy leaves out zero-point energy, which matters with so much hydrogen, and in our tests those of compounds rich in N–H bonds lay 0.06 to 0.19 eV per atom below their measured enthalpies.", "The cohesive energy is relative to free atoms, and not to free molecules.", "An organic compound can lie far above the hull and still keep, since its bonds change only over high barriers.", "The groups are judged by their atoms' distances, and leave out bonds to metals.", "A label such as C1 counts that element's sites, in the structure's order.", "The formation energy is relative to graphite, H₂ molecules, O₂ molecules, N₂ molecules and orthorhombic S₈.", "Our list of phases has no other structure of this formula, so none was compared.", "In a crystal of molecules, the gap in r²SCAN+rVV10 was typically 35 to 45% narrower than by G₀W₀ in our tests."], "values": {"formation_energy_eV_per_atom": -0.432, "energy_above_hull_meV_per_atom": 291, "cohesive_energy_eV_per_atom": 4.66, "band_gap_eV": 3.82, "gap_is_direct": true, "least_direct_gap_eV": 3.82, "density_g_per_cm3": 1.72, "volume_Å3_per_atom": 10.02, "magnetic_order": "none", "covalent_groups_of_non_metals_per_formula_unit": {"C5H6N": 2, "S2O8": 1}, "dimensions_of_bonding": 0, "is_polar": false, "nearest_neighbours_Å": {"H–N": 1.04, "C–H": 1.08, "O–S": 1.44, "O–O": 1.48}, "neighbours": {"C1 and C5": "1 H at 1.08 Å, 1 N at 1.34 Å and 1 C at 1.38 Å (N–C–C 120°)", "C2, C3 and C4": "1 H at 1.08 Å and 2 C at 1.38 to 1.39 Å (C–C–C 119 to 120°)", "H1, H2, H3, H4 and H6": "1 C at 1.08 Å", "H5": "1 N at 1.04 Å, facing 1 O at 1.69 Å (N–H···O 170°)", "O1, O2 and O4": "1 S at 1.44 to 1.46 Å", "O3": "1 O at 1.48 Å and 1 S at 1.66 Å (O–O–S 107°)", "N": "1 H at 1.04 Å and 2 C at 1.34 Å (C–N–C 123°)", "S": "4 O (3 at 1.44 to 1.46 and 1 at 1.66 Å)"}, "lowest_mixture_of_other_formulas": [{"formula": "NH4HCO3", "space_group": "Pccn", "share_of_atoms": 0.588, "formation_energy_eV_per_atom": -0.965, "structure_is_from": "the Materials Project"}, {"formula": "C", "share_of_atoms": 0.221}, {"formula": "H2O", "space_group": "R-3", "share_of_atoms": 0.088, "formation_energy_eV_per_atom": -1.067, "structure_is_from": "the Materials Project"}, {"formula": "S", "share_of_atoms": 0.059}, {"formula": "CO2", "space_group": "Pa-3", "share_of_atoms": 0.044, "formation_energy_eV_per_atom": -1.384, "structure_is_from": "the Materials Project"}], "energy_above_that_mixture_meV_per_atom": 291}, "measured": ["Measured at an unlisted temperature: a = 6.856 Å, b = 7.100 Å, c = 7.969 Å, α = 70.08°, β = 88.03° and γ = 79.21° (Guo et al., The Journal of organic chemistry, 2017; COD 4032148). The relaxed volume is 4.9% smaller. In the measured cell, the relaxed fractional coordinates put every atom but H within 0.10 Å of its measured place, and every H within 0.23 Å. A measured place of H is often rough, above all where it was found with X-rays, which hardly see H and put it too near the atom that it is bonded to.", "Measured: volume 10.53 Å³/atom (diffraction)."], "structure": {"cell": {"a": 6.837, "b": 6.81, "c": 7.863, "alpha": 71.51, "beta": 87.27, "gamma": 78.82}, "sites": [["C", "2i", 0.0399, 0.2384, 0.0243], ["C", "2i", 0.0487, 0.2567, 0.3684], ["C", "2i", 0.1209, 0.782, 0.6964], ["C", "2i", 0.125, 0.7923, 0.8699], ["C", "2i", 0.2104, 0.2847, 0.2578], ["H", "2i", 0.048, 0.2351, 0.8874], ["H", "2i", 0.0555, 0.2644, 0.5033], ["H", "2i", 0.2494, 0.804, 0.6114], ["H", "2i", 0.2552, 0.8212, 0.9233], ["H", "2i", 0.3201, 0.3072, 0.006], ["H", "2i", 0.3477, 0.3165, 0.2958], ["O", "2i", 0.2419, 0.7907, 0.2892], ["O", "2i", 0.4349, 0.092, 0.7574], ["O", "2i", 0.4521, 0.4063, 0.5291], ["O", "2i", 0.4865, 0.392, 0.8457], ["N", "2i", 0.2005, 0.2768, 0.0904], ["S", "2i", 0.4548, 0.7399, 0.2697]], "relaxed_in": "r²SCAN+rVV10", "before_relaxation": {"source": "a measured one from the Crystallography Open Database", "space_group": "P-1", "cell": {"a": 6.856, "b": 7.1, "c": 7.969, "alpha": 70.08, "beta": 88.03, "gamma": 79.21}, "sites": [["C", "2i", 0.0362, 0.2359, 0.0283], ["C", "2i", 0.0606, 0.26, 0.363], ["C", "2i", 0.11, 0.7818, 0.6935], ["C", "2i", 0.1222, 0.7947, 0.8617], ["C", "2i", 0.2158, 0.2885, 0.2488], ["H", "2i", 0.0304, 0.2278, 0.9121], ["H", "2i", 0.0702, 0.2689, 0.4786], ["H", "2i", 0.2189, 0.8017, 0.6165], ["H", "2i", 0.2386, 0.8244, 0.9008], ["H", "2i", 0.293, 0.302, 0.0142], ["H", "2i", 0.3347, 0.3159, 0.2854], ["O", "2i", 0.2497, 0.7908, 0.2884], ["O", "2i", 0.4272, 0.1032, 0.7493], ["O", "2i", 0.4504, 0.4101, 0.5258], ["O", "2i", 0.4849, 0.3817, 0.8409], ["N", "2i", 0.1985, 0.2774, 0.0862], ["S", "2i", 0.4602, 0.7389, 0.2739]]}}, "notes_on_the_results": {"notes": ["DFT reaches this structure both by itself and after a learned potential has taken the relaxation's first steps. No distortion of lower symmetry was looked for, except any that an order of spins or orbitals brings, so the crystal may be unstable against one.", "The strongest bonds, judged by their lengths, form separate C₅H₆N and S₂O₈ groups, and the shortest contact between those is H–O at 1.69 Å. Between atoms other than H it is O–N at 2.72 Å.", "No moments survive from a start with parallel spins.", "The band gap is direct, at the zone-boundary point k = (0, 0.5, 0.5). The conduction bands are as low at the zone-boundary point k = (0.5, 0.5, 0.5), to within 0.01 eV. Here k is in the reciprocal axes of the conventional cell."]}, "run_times": {"relaxation_and_ground_state": ["The learned potential PET-MAD, first guess at the structure, which DFT may not use (34 atoms): 1.7 min on 4 vCPUs (AMD EPYC).", "r²SCAN+rVV10 single point, 2 runs (34 atoms, 36 k-points, spin-polarised): 7 to 12 s each on 16 vCPUs (AMD EPYC).", "r²SCAN+rVV10 relaxation, 4 runs (34 atoms): from 7 s (18 k-points, 7 steps) to 26 s (36 k-points, 16 steps) on 16 vCPUs (AMD EPYC), summing to 65 s.", "r²SCAN+rVV10 single point with band energies, 2 runs (34 atoms, 36 k-points): 8 s (bands at 31 k-points) and 16 s (bands at 118 k-points) on 16 vCPUs (AMD EPYC).", "Together these used 35 vCPU-minutes."]}}